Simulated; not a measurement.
{"formula": "Zr2CoNi6", "space_group": "C2/m", "property": "plasma frequency and Fermi velocity", "method": {"name": "r²SCAN", "program": "The DFT code and BoltzTraP2 26.3.1", "known_error": "In our tests on 28 metals, its plasma frequencies missed the measured ones by 13% in the median and were mostly too high, most of all in the magnets Fe and FeSn, at 1.7 and 2.6 times the measured."}, "notes": ["BoltzTraP2 interpolated the bands from 3757 irreducible k-points. The sums over the Fermi surface are at 300 K, without spin–orbit coupling. The plasma frequency is Drude's, unscreened. All electrons are taken to have one mean free path λ, which isn't calculated. Correlations that make electrons heavier are left out.", "These are the figures of the magnetic order that is given, and can change much with that order.", "The remaining notes are on the crystal's structure and ground state.", "r²SCAN puts the magnetic metals Cr, Fe and Co too low in energy beside many of their compounds, so one that has been made can seem unstable, most of all where that element is among its competing phases.", "r²SCAN can give a metal moments that are too large, or that the real one lacks, and can choose the wrong order."], "caution": "The crystal's structure or ground state is in some doubt; see the notes after the results.", "values": {"plasma_frequency_eV": 3.24, "rms_fermi_velocity_1e5_m_per_s": 2.51, "resistivity_times_mean_free_path_1e-16_ohm_m2": 13.0, "lowest_plasma_frequency_eV": 2.96, "highest_plasma_frequency_eV": 3.62, "resistivity_times_mean_free_path_along_best_axis_1e-16_ohm_m2": 10.7, "resistivity_times_mean_free_path_along_worst_axis_1e-16_ohm_m2": 15.1, "spin_polarisation_of_current_percent": 9}, "structure": {"cell": {"a": 4.673, "b": 8.105, "c": 6.265, "beta": 105.39}, "sites": [["Zr", "4i", 0.3964, 0, 0.7274], ["Co", "2a", 0, 0, 0], ["Ni", "4e", 0.25, 0.25, 0], ["Ni", "8j", 0.1204, 0.1668, 0.3438]], "relaxed_in": "r²SCAN", "starting_structure": "a calculated one, made by putting other elements into a structure from the Materials Project or the Crystallography Open Database and relaxing it with the learned potential PET-OMat"}, "ground_state": {"method": "r²SCAN", "program": "dft", "energy_above_hull_meV_per_atom": 35, "magnetic_order": "ferromagnetic", "kind_of_order_is_decided_in_this_method": false}, "notes_on_the_results": {"notes": ["The plasma frequency is 3.62 eV at 4° from the normal to the ab plane, 3.09 at 4° from a and 2.96 along b, with a root mean square of 3.24.", "The resistivity times λ is 10.7 × 10⁻¹⁶ Ω m² normal to the ab plane, 14.0 along a and 15.1 along b, with a harmonic mean of 13.0.", "The mean plasma frequency is 2.39 eV for the majority spin and 2.18 eV for the minority spin, which add in squares. In these sums the two spins have 0.30 and 0.51 states per eV and atom, with root-mean-square velocities of 3.07 and 2.13 × 10⁵ m/s. With one relaxation time, the current's spin polarisation is 9%, in favour of the majority spin.", "The remaining notes are on the crystal's structure and ground state.", "The magnetic order is undecided, since the lowest states are too close to rank with confidence."]}, "run_times": {"this_property": ["r²SCAN single point with band energies, 16 runs (9 atoms, 768 k-points, spin-polarised): from 33 s (bands at 196 k-points) to 46 s (bands at 469 k-points) on 16 vCPUs (AMD EPYC), summing to 11 min.", "BoltzTraP2, band interpolation and Boltzmann transport, 3 runs (9 atoms): from 8 s (16 bands, 196 irreducible k-points) to 16 s (17 bands, 1,370 irreducible k-points) on 4 vCPUs (AMD EPYC), summing to 32 s.", "BoltzTraP2, band interpolation and Boltzmann transport (9 atoms, 17 bands, 3,757 irreducible k-points): 45 s on 32 vCPUs (AMD EPYC).", "Together these used 3.3 vCPU-hours."]}}